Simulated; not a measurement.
{"formula": "URuGa5", "space_group": "P4/mmm", "property": "plasma frequency and Fermi velocity", "method": {"name": "r²SCAN", "program": "The DFT code and BoltzTraP2 26.3.1", "known_error": "In our tests on 28 metals, its plasma frequencies missed the measured ones by 13% in the median and were mostly too high, most of all in the magnets Fe and FeSn, at 1.7 and 2.6 times the measured."}, "notes": ["BoltzTraP2 interpolated the bands from 210 irreducible k-points. The sums over the Fermi surface are at 300 K, without spin–orbit coupling. The plasma frequency is Drude's, unscreened. All electrons are taken to have one mean free path λ, which isn't calculated. Correlations that make electrons heavier are left out.", "In reality an actinide's 5f bands are much changed by spin–orbit coupling and by correlation, which are left out, so these figures are only a rough guide wherever those bands reach the Fermi level.", "These are the figures of the magnetic order that is given, and can change much with that order.", "The remaining notes are on the crystal's structure and ground state.", "A partly filled 5f shell has several states in r²SCAN, and a calculation can end in one that is up to 0.1 eV per atom above the lowest, with another gap and another ranking of the magnetic orders. In our tests, r²SCAN's volumes for metals with moments on uranium ran from 4% too small to 7% too large.", "DFT can miss strong correlation in the 5f bands of uranium, so the real states at the Fermi level may be quite different.", "r²SCAN can give a metal moments that are too large, or that the real one lacks, and can choose the wrong order."], "caution": "The crystal's structure or ground state is in some doubt; see the notes after the results.", "values": {"plasma_frequency_eV": 2.83, "rms_fermi_velocity_1e5_m_per_s": 3.14, "resistivity_times_mean_free_path_1e-16_ohm_m2": 22.3, "lowest_plasma_frequency_eV": 2.12, "highest_plasma_frequency_eV": 3.13, "resistivity_times_mean_free_path_along_best_axis_1e-16_ohm_m2": 19.4, "resistivity_times_mean_free_path_along_worst_axis_1e-16_ohm_m2": 31.5}, "structure": {"cell": {"a": 4.315, "c": 6.794}, "sites": [["U", "1a", 0, 0, 0], ["Ru", "1b", 0, 0, 0.5], ["Ga", "1c", 0.5, 0.5, 0], ["Ga", "4i", 0, 0.5, 0.3043]], "relaxed_in": "r²SCAN", "starting_structure": "a calculated one from the Materials Project"}, "ground_state": {"method": "r²SCAN", "program": "dft", "energy_above_hull_meV_per_atom": 0, "magnetic_order": "antiferromagnetic"}, "notes_on_the_results": {"notes": ["The plasma frequency is 3.13 eV in the ab plane and 2.12 along c, with a root mean square of 2.83. On their own k-mesh, these sums have 0.56 states per eV and atom at the Fermi level.", "The resistivity times λ is 19.4 × 10⁻¹⁶ Ω m² in the ab plane and 31.5 along c, with a harmonic mean of 22.3.", "The remaining notes are on the crystal's structure and ground state.", "The ground state's moments on uranium are the spins alone, without the orbital moments that spin–orbit coupling brings. The real moments on uranium, and their order, may be quite different, and in many such metals they vanish."]}, "run_times": {"this_property": ["r²SCAN single point with band energies, 5 runs (14 atoms, 320 k-points, spin-polarised): from 57 s (bands at 42 k-points) to 90 s (bands at 320 k-points) on 16 vCPUs (AMD EPYC), summing to 6.0 min.", "BoltzTraP2, band interpolation and Boltzmann transport, 3 runs (14 atoms, 12 bands): from 4 s (210 irreducible k-points) to 6 s (42 irreducible k-points) on 4 vCPUs, summing to 15 s.", "Together these used 97 vCPU-minutes."]}}